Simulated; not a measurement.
{"formula": "AuAlSe2", "space_group": "P4_2/m", "property": "electric field gradients and quadrupole couplings", "method": {"name": "r²SCAN+rVV10", "program": "dft", "known_error": "These runs use's own PAW data, which differ from the ground state's."}, "notes": ["The gradients are for atoms at rest. Vzz is the tensor's principal value of largest size. A coupling is the size of eQVzz/h, for the isotope's tabulated quadrupole moment Q (Stone, IAEA, INDC(NDS)-0833, 2021).", "Spin–orbit coupling is left out, which can move the gradients at and beside Au. In our tests it moved some heavy elements' by next to nothing, and Bi's in Bi₂Se₃ by over half.", "The remaining notes are on the crystal's structure and ground state.", "The gap in r²SCAN+rVV10 is typically 20 to 30% too narrow, by our tests.", "With spin–orbit coupling a gap in r²SCAN+rVV10 is usually too narrow, so it needn't be nearer the real one than the gap without."], "caution": "Some of these results are doubtful; see the notes after them.", "structure": {"cell": {"a": 5.921, "c": 6.271}, "sites": [["Au", "2c", 0, 0.5, 0], ["Al", "2e", 0, 0, 0.25], ["Se", "4j", 0.2571, 0.18, 0]], "relaxed_in": "r²SCAN+rVV10", "starting_structure": "a calculated one from the Open Quantum Materials Database"}, "values": {"sites": {"Au": {"Vzz_1e21_V_per_m2": -49.0, "asymmetry": 0.19, "Vzz_axis": "at right angles to c (towards a neighbouring Se)", "isotope": "197Au", "quadrupole_coupling_size_MHz": 648, "highest_NQR_line_MHz": 326}, "Al": {"Vzz_1e21_V_per_m2": -0.88, "asymmetry": 0.0, "isotope": "27Al", "quadrupole_coupling_size_MHz": 3.12, "highest_NQR_line_MHz": 0.937}, "Se": {"Vzz_1e21_V_per_m2": 7.21, "asymmetry": 0.83}}}, "ground_state": {"method": "r²SCAN+rVV10", "program": "dft", "energy_above_hull_meV_per_atom": 66, "magnetic_order": "none"}, "notes_on_the_results": {"notes": ["By Löwdin's projections in the DFT code, Au's d orbitals hold 9.73 electrons, and dxy + dx²−y² − (dxz + dyz)/2 − dz² is +0.19, with z along the axis of Vzz. These counts move charge from anions to cations, so they compare only between sites with like neighbours, and to about 0.03 electron. A positive imbalance makes Vzz more positive, but uneven p orbitals, which aren't counted, often outweigh it.", "The gradient at Au is less sure than the known error says. Those of linear gold(I) were 11 to 38% too small, and those of square-planar gold(III) up to 1.9 mm/s off, most of all where the measured one is near zero.", "Where the asymmetry is near 1, Vzz's sign and axis say little.", "The remaining notes are on the crystal's structure and ground state.", "Another structure of this formula, one built by analogy with a form of AuAlTe₂, in space group Ibam, lies 65 meV per atom below the crystal."]}, "run_times": {"this_property": ["r²SCAN+rVV10 single point with electric field gradients (8 atoms, 200 k-points): 30 s on 4 vCPUs (Intel Xeon).", "r²SCAN+rVV10 single point (8 atoms, 200 k-points): 20 s on 4 vCPUs (AMD EPYC).", "Together these used 3.3 vCPU-minutes."]}}